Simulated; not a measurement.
{"formula": "AgZnIn", "space_group": "P4/nmm", "property": "orbital make-up of the electronic states", "method": {"name": "r²SCAN, with Löwdin's projections of the states", "program": "our DFT code", "known_error": "In our tests on 61 crystals, our DFT code and VASP agreed within 0.05 eV on a centre and 1 point on a share nine times in ten, but another choice of orbitals often changes a share by 10 to 60% of itself, and typically moves a centre by 0.1 eV, or by 0.3 for an early metal's d and 0.7 for a metal's p."}, "notes": ["Our DFT code projects the states on free atoms' orbitals, made orthogonal by Löwdin's method, and our own script averages over energy, so counts and shares are approximate.", "A shell's centre is the mean energy of the middle 80% of its filled states, over all its element's atoms, and its marks are the means around their 10% and 90% points. Its count includes its share of the bonds, so a formally empty shell has one too.", "In our tests against measurement (in arXiv:1505.05245 and arXiv:2007.11150), r²SCAN put the d states of Zn and Cd 1.6 to 3.2 eV too high.", "Energies are from the Fermi level, and states are counted down to −12 eV, or −17 for Zn 3d, In 5s and In 5p. A shell may have gaps between its marks, so its centre is a mean and needn't be a level. Weight in a distant band can pull a mark far out, and the centre too.", "Densities of states are of both spins, and are converged to about 5%, except beside narrow peaks and in dips. Those at the Fermi level are averaged over about 0.1 eV, so beside a steep edge they take in its tail.", "The rest of the states lies in shells that aren't named, such as most elements' outer s, or in no orbital, as between the atoms. Most metals' empty p shells aren't projected on, so their neighbours' counts and shares take in part of that weight.", "These states are calculated without spin–orbit coupling, which would split In 5p."], "structure": {"origin_choice": 2, "cell": {"a": 3.76, "c": 8.132}, "sites": [["Ag", "2c", 0.25, 0.25, 0.2405], ["Zn", "2a", 0.75, 0.25, 0], ["In", "2c", 0.25, 0.25, 0.6198]], "relaxed_in": "r²SCAN", "starting_structure": "a calculated one from the Alexandria database"}, "values": {"filled_shells": {"Ag 4d": {"electrons_per_atom": 9.8, "centre_eV": -5.51, "lower_mark_eV": -6.5, "upper_mark_eV": -4.6}, "Zn 3d": {"electrons_per_atom": 10.0, "centre_eV": -7.67, "lower_mark_eV": -8.1, "upper_mark_eV": -7.0}, "In 5s": {"electrons_per_atom": 1.4, "centre_eV": -4.97, "lower_mark_eV": -8.5, "upper_mark_eV": -1.1}, "In 5p": {"electrons_per_atom": 2.2, "centre_eV": -3.46, "lower_mark_eV": -7.6, "upper_mark_eV": -0.6}}, "states_at_the_fermi_level_per_eV_per_atom": 0.23, "mean_states_per_eV_per_atom_in_ranges_from_the_fermi_level": {"−1.5 to 0 eV": 0.32, "−0.3 to 0 eV": 0.23, "0 to 0.3 eV": 0.22, "0 to 1.5 eV": 0.3}, "shares_at_the_fermi_level_percent": {"In 5p": 43, "In 5s": 13, "Ag 4d": 4, "Zn 3d": 1, "the rest": 39}, "states_at_the_fermi_level_per_eV_per_atom_of_its_element": {"Ag 4d": 0.031, "Zn 3d": 0.004, "In 5s": 0.091, "In 5p": 0.3}}, "ground_state": {"method": "r²SCAN", "program": "our DFT code", "energy_above_hull_meV_per_atom": 60, "magnetic_order": "none"}, "notes_on_the_results": {"notes": ["Within 1.5 eV of the Fermi level the density of states, per eV and atom and averaged over about 0.1 eV, is highest (0.46) at +1.05 eV. Within 1.5 eV of the Fermi level it is lowest (0.21) at +0.05 eV."]}, "run_times": {"this_property": ["Our DFT code, r²SCAN single point with density of states (6 atoms, 500 k-points, 2,592-point k-mesh for the density of states): 36 s on 4 vCPUs (AMD EPYC)."]}}